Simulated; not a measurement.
{"formula": "Li2USnCl8", "space_group": "P-1", "property": "Bader charges", "method": {"name": "r²SCAN+U (U = 1 eV on uranium), with Bader's analysis of the density", "program": "our DFT code", "known_error": "In our tests on over 100 crystals, our DFT code's and VASP's mean charges of an element differed by 0.01 e in the median, and by about 0.3 e at most, in perchlorates, where our DFT code's match a calculation with all the electrons."}, "notes": ["Sites are numbered by element in the order of the structure's list, and are given only where an element's atoms differ by 0.05 e or more.", "A Bader charge is not an oxidation state: in a salt it's usually smaller, and in an alloy it also counts how the atoms share the space.", "Our own script averages the atoms' charges, and gives any maximum of the density on a bond between two like atoms of a non-metal or metalloid to those atoms.", "The values leave out spin–orbit coupling.", "The remaining notes are on the crystal's structure and ground state.", "The ground state's moments on uranium are the spins alone, without the orbital moments that spin–orbit coupling brings. The real moments on uranium, and their order, may be quite different, or they may vanish.", "In our tests on UO₂, CeO₂ and CeF₃, the gap in r²SCAN+U was about 1 to 3 eV too narrow (against the measured gaps in Chen and Kaltsoyannis, J. Phys. Chem. C 126, 11426, 2022; Lukens et al., Chemical Science, 2023; and Itoh et al., Journal of Luminescence, 2009).", "r²SCAN+U can choose the wrong magnetic order, or give one to a crystal that really has none."], "caution": "The crystal's structure or ground state is in some doubt; see the notes after the results.", "structure": {"cell": {"a": 6.456, "b": 6.639, "c": 8.515, "alpha": 107.36, "beta": 90.18, "gamma": 101.28}, "sites": [["Li", "2i", 0.4523, 0.6398, 0.6715], ["U", "1a", 0, 0, 0], ["Sn", "1b", 0, 0, 0.5], ["Cl", "2i", 0.1114, 0.7726, 0.1783], ["Cl", "2i", 0.1132, 0.7555, 0.7086], ["Cl", "2i", 0.3739, 0.2494, 0.0598], ["Cl", "2i", 0.3992, 0.2645, 0.5533]], "relaxed_in": "r²SCAN+U (U = 1 eV on uranium)", "starting_structure": "a calculated one from the Alexandria database"}, "values": {"mean_charges_e": {"Li": 0.9, "U": 2.44, "Sn": 1.38, "Cl": -0.7}, "charges_of_unlike_sites_e": {"Cl1": -0.63, "Cl2": -0.72, "Cl3": -0.67, "Cl4": -0.8}, "mean_basin_volumes_Å3": {"Li": 3.7, "U": 19.2, "Sn": 23.0, "Cl": 35.6}}, "ground_state": {"method": "r²SCAN+U", "program": "our DFT code", "energy_above_hull_meV_per_atom": 36, "magnetic_order": "ferromagnetic", "kind_of_order_is_decided_in_this_method": false}, "notes_on_the_results": {"notes": ["The remaining notes are on the crystal's structure and ground state.", "The magnetic order is undecided, since the lowest states are too close to rank with confidence.", "The gap depends on the order: in r²SCAN+U and on the same k-points, another state, with opposed spins and no net moment, has a gap that is 0.08 eV wider."]}, "run_times": {"this_property": ["Our DFT code, r²SCAN+U single point with Bader charges (12 atoms, 120 k-points, spin-polarised): 64 s on 16 vCPUs (Intel Xeon)."]}}